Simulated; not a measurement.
{"formula": "Na5MnZr2F15", "space_group": "Cmcm", "property": "refractive index and optical absorption", "method": {"name": "r²SCAN+U by independent particles, moved to HSE06's gap, without excitons, local fields, phonons or spin–orbit coupling", "program": "dft", "known_error": "We have no test on magnets, and in our tests on 54 other crystals with direct gaps over 1.2 eV, it missed the refractive index measured below the gap by 3% on average."}, "notes": ["In a magnet one shift for all transitions is crude, and those within an ion's own shell, which colour many such crystals, are missing.", "The onsets share the error of HSE06's gap. We have no test on such salts of divalent manganese, and in our tests on ten ionic halides without moments, to which it gave 4 to 6 eV, HSE06 was 1.1 to 2.6 eV narrower than the measured band gap.", "Coordinates of k are in the reciprocal axes of the conventional cell.", "The remaining notes are on the crystal's structure and ground state.", "In our tests on five chlorides and bromides, the gap in r²SCAN with a U was up to 1.5 eV too narrow. We have tested no fluoride, whose gap may be several eV too narrow.", "r²SCAN+U can choose the wrong magnetic order, or give one to a crystal that really has none."], "caution": "Some of these results are doubtful; see the notes after them.", "structure": {"cell": {"a": 21.013, "b": 7.667, "c": 7.437}, "sites": [["Na", "4a", 0, 0, 0], ["Na", "8e", 0.2601, 0, 0], ["Na", "8g", 0.1231, 0.2542, 0.25], ["Mn", "4b", 0, 0.5, 0], ["Zr", "8g", 0.1355, 0.7823, 0.25], ["F", "4c", 0, 0.388, 0.25], ["F", "8g", 0.0724, 0.9938, 0.25], ["F", "8g", 0.1614, 0.5241, 0.25], ["F", "8g", 0.1951, 0.9919, 0.25], ["F", "16h", 0.0659, 0.2944, 0.5624], ["F", "16h", 0.1841, 0.2386, 0.5132]], "relaxed_in": "r²SCAN+U (U = 1.7 eV on Mn)", "starting_structure": "a measured one from the Crystallography Open Database"}, "values": {"refractive_index_at_long_wavelengths": 1.45, "electronic_permittivity": 2.12, "refractive_index_at_589_nm": 1.46, "refractive_index_at_589_nm_by_polarisation": {"along a": 1.46, "along b": 1.47, "along c": 1.47}, "birefringence_at_long_wavelengths": 0.009, "birefringence_at_589_nm": 0.009, "abbe_number": 77, "onset_of_direct_absorption_at_1_per_μm_eV": 6.92, "onset_above_band_gap_eV": 1.45, "onset_of_direct_absorption_at_10_per_μm_eV": 8.64, "direct_absorption_at_589_nm_per_μm": 0, "efficiency_of_an_ideal_solar_cell_0.5_μm_thick_by_direct_absorption_percent": 0.0}, "ground_state": {"method": "r²SCAN+U", "program": "dft", "energy_above_hull_meV_per_atom": 5, "magnetic_order": "antiferromagnetic"}, "notes_on_the_results": {"notes": ["Every transition is moved up by 1.24 eV, which makes the least direct gap 5.55 eV, as in HSE06. The band gap in HSE06 is 5.47 eV, and without phonons nothing is absorbed between the two.", "The transition across r²SCAN+U's least direct gap, at the zone-boundary point k = (1, 0, 0), is forbidden or nearly so: its Kane energy 2|p|²/m is under 0.01 eV. No transition at that point up to 3.0 eV higher has a mean Kane energy of 1 eV.", "Direct absorption that is under 1 per μm, but can still matter in a thick piece, begins at the least direct gap of 5.55 eV.", "Some polarisation reaches 1 per μm at 6.14 eV, but from 6.21 to 6.90 eV none does, and only at 7.13 eV do they all. By axis, it is first reached at 7.02 eV along a, 6.14 eV along b and 6.90 eV along c. In between, the strongest absorption falls back to 0.06 per μm, at 6.82 eV.", "Up to 13 eV, the mean ε₂, smoothed by 0.1 eV, has a peak of 2.1 at 10.0 eV.", "A weaker band lies below the main absorption, and the onset at 1 per μm may be either's."]}, "run_times": {"this_property": ["HSE06 single point with band energies (46 atoms, 15 k-points, bands at 5 k-points, spin-polarised): 64 s on 32 vCPUs (AMD EPYC).", "r²SCAN+U single point with independent-particle optics (46 atoms, 75 k-points, 350 bands, k·p interpolation between the k-points, spin-polarised): 3.0 min on 16 vCPUs (AMD EPYC).", "r²SCAN+U single point with independent-particle optics (46 atoms, 75 k-points, 1 k-point for the optics, 107 empty bands, spin-polarised): 2.3 min on 16 vCPUs (AMD EPYC).", "Together these used 2.0 vCPU-hours."]}}